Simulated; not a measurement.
{"material": "Rh(111) on Ta₃N₅(110) (pseudobrookite structure)", "family": "metal films on covalent crystals", "design": {"metal": "Rh(111)", "substrate": "Ta3N5(110)"}, "interface": "Rh(111) on Ta₃N₅(110) (pseudobrookite structure)", "metal_structure": "fcc", "model": "A clean film on a clean face, at 0 K. It is strained to a common cell with at least six of its atoms to a layer, and never to a smaller one or a multiple of that, even where the two lattices match, so it usually meets the face at many different sites. The work of adhesion is the work to part them, or twice the metal's surface energy if that is less. The contact angle follows from it by the Young–Dupré equation.", "method": "r²SCAN+rVV10 with PAW at 450 eV, in the DFT code. The learned potential PET-MAD searched for the face's reconstruction and the film's placing, and DFT relaxed the lowest that it found, with the ceramic's lower half held and the film's outer layers rigid. There is no dipole correction. Each material's crystal and surface energy, and an insulator's band edges, were calculated once beforehand, and aren't among this design's timed runs.", "check_against_measurements": {"summary": "This method failed its check. The work of adhesion was compared with published wetting, mostly read at second hand. Nearly all is of liquid drops, whose works were divided by 0.78, the median ratio of the liquids' measured tensions to the calculated surface energies. On 27 pairs, changes were 0.65 J/m² off, where 0.45 was allowed and predicting none gives 0.61, and the values were 0.7 J/m² too high on average, perhaps because the measured faces were oxidised. Changes of metal on one crystal were 0.44 off, against 0.70, and changes of crystal 0.92, against 0.36. The angle was not scored, and the height and the barrier are unchecked. Only six of the listed crystals were compared, and no film of Sb, Bi or a compound.", "properties": {}}, "warnings": ["A barrier below about 1 eV may be no barrier at all, since r²SCAN's Fermi level stops near its own conduction edge, which lies up to 0.8 eV below HSE06's."], "work_of_adhesion_J_per_m2": 2.24, "work_to_part_J_per_m2": 2.24, "work_to_part_before_sides_relax_J_per_m2": 2.83, "work_to_part_by_PET_MAD_J_per_m2": 1.63, "given_back_as_sides_relax_J_per_m2": {"film": 0.15, "ceramic": 0.44}, "contact_angle_degrees": 99, "metal_surface_energy_J_per_m2": 2.67, "ceramic_surface_energy_mean_of_both_faces_J_per_m2": 1.48, "first_layer_above_highest_ceramic_atom_angstrom": 1.69, "first_layer_to_nearest_ceramic_atom": {"Rh–N": {"least_angstrom": 1.98, "mean_angstrom": 2.53, "film_atoms": 18, "film_atoms_near_the_least": 9, "near_means_within_angstrom": 0.35}, "Rh–Ta": {"least_angstrom": 2.53, "mean_angstrom": 3.0, "film_atoms": 18, "film_atoms_near_the_least": 10, "near_means_within_angstrom": 0.35}}, "in_the_top_angstrom_of_a_cell_of_the_bare_face": "5 N and 3 Ta", "area_angstrom2": 112.4, "film_principal_strains": [0.0412, -0.0346], "angle_as_laid_between_film_shortest_in_plane_bond_and_face_shortest_repeat_degrees": 0.0, "k_mesh": [5, 2, 1], "electron_barrier_with_HSE06_edges_eV": 0.81, "ceramic_HSE06_gap_on_its_mesh_eV": 2.29, "barrier_range_over_the_middle_atoms_eV": 0.21, "barrier_definition": "The bulk's HSE06 conduction edge, lined up on the electrostatic potential at the slab's middle atoms, less the slab's r²SCAN+rVV10 Fermi level. The range is the span of those atoms' line-ups. That span is between single sites of a thin, relaxed slab, and isn't the mean's error. In 173 test designs the innermost atoms alone moved the mean by at most about 0.25 eV.", "bulk_HSE06_and_r2SCAN_edges_seconds_on_16_CPUs": 50, "crystals": ["Ta₃N₅ is indexed in Cmcm, with a = 3.869 Å, b = 10.242 Å, c = 10.269 Å, as DFT relaxed it. It started from the Crystallography Open Database's entry 1005006, which PET-MAD relaxed first."], "structure_relaxed_by_PET_MAD": {"cell_angstrom": [[0.0, 5.474, 0.0], [-20.538, 0.0, 0.0], [0.0, 0.0, 28.86]], "elements": ["N", "N", "N", "N", "N", "N", "Ta", "Ta", "Ta", "Ta", "Ta", "Ta", "N", "N", "N", "N", "N", "N", "N", "N", "Ta", "Ta", "Ta", "Ta", "Ta", "Ta", "N", "N", "N", "N", "N", "N", "N", "N", "N", "N", "N", "N", "Ta", "Ta", "Ta", "Ta", "Ta", "Ta", "N", "N", "N", "N", "N", "N", "N", "N", "Ta", "Ta", "Ta", "Ta", "Ta", "Ta", "N", "N", "N", "N", "N", "N", "N", "N", "N", "N", "N", "N", "Ta", "Ta", "Ta", "Ta", "Ta", "Ta", "N", "N", "N", "N", "N", "N", "N", "N", "Ta", "Ta", "Ta", "Ta", "Ta", "Ta", "N", "N", "N", "N", "N", "N", "Rh", "Rh", "Rh", "Rh", "Rh", "Rh", "Rh", "Rh", "Rh", "Rh", "Rh", "Rh", "Rh", "Rh", "Rh", "Rh", "Rh", "Rh", "Rh", "Rh", "Rh", "Rh", "Rh", "Rh", "Rh", "Rh", "Rh", "Rh", "Rh", "Rh", "Rh", "Rh", "Rh", "Rh", "Rh", "Rh", "Rh", "Rh", "Rh", "Rh", "Rh", "Rh", "Rh", "Rh", "Rh", "Rh", "Rh", "Rh", "Rh", "Rh", "Rh", "Rh", "Rh", "Rh", "Rh", "Rh", "Rh", "Rh", "Rh", "Rh", "Rh", "Rh", "Rh", "Rh", "Rh", "Rh", "Rh", "Rh", "Rh", "Rh", "Rh", "Rh"], "positions_angstrom": [[-0.776, 0.036, 5.5], [-11.045, 0.036, 5.5], [-4.36, 0.037, 5.501], [-14.629, 0.037, 5.501], [-7.702, 4.826, 5.829], [-17.972, 4.826, 5.829], [-2.567, 4.678, 6.057], [-12.836, 4.678, 6.057], [-5.754, 4.143, 6.212], [-16.023, 4.143, 6.212], [-9.651, 4.142, 6.213], [-19.92, 4.142, 6.213], [-1.256, 3.118, 6.431], [-11.525, 3.118, 6.431], [-3.881, 3.115, 6.414], [-14.15, 3.115, 6.414], [-9.062, 2.206, 6.679], [-19.332, 2.206, 6.679], [-6.342, 2.207, 6.684], [-16.611, 2.207, 6.684], [-4.527, 1.451, 7.017], [-14.796, 1.451, 7.017], [-0.609, 1.45, 7.02], [-10.878, 1.45, 7.02], [-7.702, 0.859, 7.236], [-17.971, 0.859, 7.236], [-2.568, 0.352, 7.558], [-12.837, 0.352, 7.558], [-9.551, 5.156, 7.774], [-19.82, 5.156, 7.774], [-5.855, 5.155, 7.775], [-16.124, 5.155, 7.775], [-0.764, 1.585, 9.109], [-11.033, 1.585, 9.109], [-4.371, 1.586, 9.109], [-14.64, 1.586, 9.109], [-7.702, 0.893, 9.326], [-17.972, 0.893, 9.326], [-2.568, 0.529, 9.588], [-12.837, 0.529, 9.588], [-5.751, 5.379, 9.769], [-16.02, 5.379, 9.769], [-9.652, 5.379, 9.769], [-19.921, 5.379, 9.769], [-1.223, 4.551, 10.082], [-11.492, 4.551, 10.082], [-3.912, 4.551, 10.082], [-14.181, 4.551, 10.082], [-9.051, 3.643, 10.403], [-19.318, 3.656, 10.422], [-6.359, 3.655, 10.405], [-16.626, 3.648, 10.413], [-4.514, 2.814, 10.687], [-14.787, 2.82, 10.692], [-0.625, 2.808, 10.696], [-10.883, 2.813, 10.685], [-7.696, 2.195, 10.893], [-17.984, 2.193, 10.912], [-2.561, 1.835, 11.153], [-12.836, 1.844, 11.128], [-9.486, 1.126, 11.377], [-19.783, 1.16, 11.36], [-5.891, 1.172, 11.342], [-16.194, 1.146, 11.39], [-0.733, 2.963, 12.776], [-11.011, 2.982, 12.734], [-4.387, 2.988, 12.734], [-14.623, 3.03, 12.748], [-7.704, 2.312, 12.954], [-18.005, 2.32, 12.998], [-2.581, 1.932, 13.226], [-12.836, 1.883, 13.17], [-5.758, 1.304, 13.376], [-16.027, 1.355, 13.429], [-9.666, 1.291, 13.418], [-19.915, 1.262, 13.403], [-1.216, 0.487, 13.784], [-11.495, 0.435, 13.612], [-3.933, 0.52, 13.777], [-14.216, 0.464, 13.552], [-9.103, 5.192, 14.487], [-19.313, 4.954, 13.786], [-6.398, 5.007, 13.757], [-16.616, 5.263, 14.467], [-4.522, 4.166, 14.341], [-14.705, 4.192, 14.358], [-0.621, 4.16, 14.348], [-10.955, 4.126, 14.35], [-7.681, 3.642, 14.443], [-17.977, 3.641, 14.523], [-2.591, 3.436, 14.629], [-12.833, 3.33, 14.731], [-9.53, 2.633, 14.872], [-19.725, 2.514, 15.09], [-5.943, 2.631, 14.96], [-16.12, 2.742, 14.866], [-16.484, 8.454, 16.816], [-16.523, 5.694, 16.621], [-18.79, 4.316, 16.947], [-18.785, 6.998, 16.745], [-21.043, 5.528, 16.853], [-23.33, 3.925, 16.626], [-20.993, 8.266, 16.747], [-23.344, 6.667, 16.843], [-25.624, 5.197, 16.882], [-27.883, 3.7, 16.998], [-25.648, 7.91, 16.787], [-27.872, 6.403, 16.904], [-30.096, 5.031, 16.649], [-32.565, 3.325, 16.677], [-30.156, 7.704, 16.816], [-32.474, 6.043, 16.843], [-14.206, 4.588, 16.938], [-14.199, 7.255, 16.892], [-14.954, 8.661, 19.049], [-14.969, 5.94, 19.016], [-17.216, 4.418, 19.004], [-17.245, 7.126, 18.958], [-19.51, 5.683, 19.05], [-21.795, 4.114, 18.97], [-19.506, 8.385, 19.048], [-21.81, 6.884, 19.017], [-24.057, 5.326, 18.974], [-26.325, 3.846, 19.065], [-24.077, 8.08, 18.967], [-26.341, 6.592, 19.051], [-28.649, 5.042, 19.04], [-30.93, 3.544, 18.942], [-28.672, 7.756, 19.056], [-30.914, 6.265, 18.959], [-33.179, 4.742, 19.035], [-33.192, 7.471, 19.02], [-13.404, 3.351, 21.173], [-13.404, 6.088, 21.173], [-15.686, 4.568, 21.173], [-15.686, 7.305, 21.173], [-17.968, 5.784, 21.173], [-20.25, 4.264, 21.173], [-17.968, 8.522, 21.173], [-20.25, 7.001, 21.173], [-22.533, 5.48, 21.173], [-24.815, 3.96, 21.173], [-22.533, 8.217, 21.173], [-24.815, 6.697, 21.173], [-27.097, 5.176, 21.173], [-29.379, 3.656, 21.173], [-27.097, 7.913, 21.173], [-29.379, 6.393, 21.173], [-31.661, 4.872, 21.173], [-31.661, 7.609, 21.173], [-16.447, 8.623, 23.36], [-16.447, 5.886, 23.36], [-18.729, 4.365, 23.36], [-18.729, 7.102, 23.36], [-21.011, 5.582, 23.36], [-23.293, 4.061, 23.36], [-21.011, 8.319, 23.36], [-23.293, 6.798, 23.36], [-25.575, 5.278, 23.36], [-27.857, 3.757, 23.36], [-25.575, 8.015, 23.36], [-27.857, 6.494, 23.36], [-30.139, 4.973, 23.36], [-32.421, 3.453, 23.36], [-30.139, 7.71, 23.36], [-32.421, 6.19, 23.36], [-14.165, 4.669, 23.36], [-14.165, 7.406, 23.36]]}, "structure_relaxed_by_DFT": {"cell_angstrom": [[0.0, 5.474, 0.0], [-20.538, 0.0, 0.0], [0.0, 0.0, 28.86]], "elements": ["N", "N", "N", "N", "N", "N", "Ta", "Ta", "Ta", "Ta", "Ta", "Ta", "N", "N", "N", "N", "N", "N", "N", "N", "Ta", "Ta", "Ta", "Ta", "Ta", "Ta", "N", "N", "N", "N", "N", "N", "N", "N", "N", "N", "N", "N", "Ta", "Ta", "Ta", "Ta", "Ta", "Ta", "N", "N", "N", "N", "N", "N", "N", "N", "Ta", "Ta", "Ta", "Ta", "Ta", "Ta", "N", "N", "N", "N", "N", "N", "N", "N", "N", "N", "N", "N", "Ta", "Ta", "Ta", "Ta", "Ta", "Ta", "N", "N", "N", "N", "N", "N", "N", "N", "Ta", "Ta", "Ta", "Ta", "Ta", "Ta", "N", "N", "N", "N", "N", "N", "Rh", "Rh", "Rh", "Rh", "Rh", "Rh", "Rh", "Rh", "Rh", "Rh", "Rh", "Rh", "Rh", "Rh", "Rh", "Rh", "Rh", "Rh", "Rh", "Rh", "Rh", "Rh", "Rh", "Rh", "Rh", "Rh", "Rh", "Rh", "Rh", "Rh", "Rh", "Rh", "Rh", "Rh", "Rh", "Rh", "Rh", "Rh", "Rh", "Rh", "Rh", "Rh", "Rh", "Rh", "Rh", "Rh", "Rh", "Rh", "Rh", "Rh", "Rh", "Rh", "Rh", "Rh", "Rh", "Rh", "Rh", "Rh", "Rh", "Rh", "Rh", "Rh", "Rh", "Rh", "Rh", "Rh", "Rh", "Rh", "Rh", "Rh", "Rh", "Rh"], "positions_angstrom": [[-0.776, 0.036, 5.5], [-11.045, 0.036, 5.5], [-4.36, 0.037, 5.501], [-14.629, 0.037, 5.501], [-7.702, 4.826, 5.829], [-17.972, 4.826, 5.829], [-2.567, 4.678, 6.057], [-12.836, 4.678, 6.057], [-5.754, 4.143, 6.212], [-16.023, 4.143, 6.212], [-9.651, 4.142, 6.213], [-19.92, 4.142, 6.213], [-1.256, 3.118, 6.431], [-11.525, 3.118, 6.431], [-3.881, 3.115, 6.414], [-14.15, 3.115, 6.414], [-9.062, 2.206, 6.679], [-19.332, 2.206, 6.679], [-6.342, 2.207, 6.684], [-16.611, 2.207, 6.684], [-4.527, 1.451, 7.017], [-14.796, 1.451, 7.017], [-0.609, 1.45, 7.02], [-10.878, 1.45, 7.02], [-7.702, 0.859, 7.236], [-17.971, 0.859, 7.236], [-2.568, 0.352, 7.558], [-12.837, 0.352, 7.558], [-9.551, 5.156, 7.774], [-19.82, 5.156, 7.774], [-5.855, 5.155, 7.775], [-16.124, 5.155, 7.775], [-0.764, 1.585, 9.109], [-11.033, 1.585, 9.109], [-4.371, 1.586, 9.109], [-14.64, 1.586, 9.109], [-7.702, 0.893, 9.326], [-17.972, 0.893, 9.326], [-2.568, 0.529, 9.588], [-12.837, 0.529, 9.588], [-5.751, 5.379, 9.769], [-16.02, 5.379, 9.769], [-9.652, 5.379, 9.769], [-19.921, 5.379, 9.769], [-1.223, 4.551, 10.082], [-11.492, 4.551, 10.082], [-3.912, 4.551, 10.082], [-14.181, 4.551, 10.082], [-9.046, 3.64, 10.394], [-19.316, 3.648, 10.406], [-6.361, 3.651, 10.398], [-16.632, 3.647, 10.408], [-4.524, 2.821, 10.694], [-14.795, 2.826, 10.714], [-0.62, 2.816, 10.705], [-10.878, 2.822, 10.698], [-7.701, 2.208, 10.908], [-17.981, 2.206, 10.923], [-2.558, 1.839, 11.135], [-12.836, 1.854, 11.111], [-9.498, 1.12, 11.371], [-19.79, 1.153, 11.344], [-5.889, 1.161, 11.328], [-16.19, 1.139, 11.379], [-0.729, 2.932, 12.762], [-11.018, 2.968, 12.724], [-4.384, 2.964, 12.722], [-14.634, 3.001, 12.742], [-7.69, 2.269, 12.942], [-18.019, 2.282, 12.987], [-2.576, 1.908, 13.195], [-12.852, 1.866, 13.142], [-5.749, 1.26, 13.343], [-16.032, 1.323, 13.416], [-9.679, 1.244, 13.409], [-19.913, 1.25, 13.362], [-1.215, 0.48, 13.816], [-11.511, 0.434, 13.668], [-3.918, 0.474, 13.73], [-14.227, 0.443, 13.559], [-9.087, 5.154, 14.446], [-19.318, 4.926, 13.738], [-6.398, 4.984, 13.792], [-16.646, 5.257, 14.465], [-4.505, 4.143, 14.318], [-14.707, 4.189, 14.387], [-0.627, 4.156, 14.34], [-10.967, 4.099, 14.351], [-7.674, 3.589, 14.444], [-17.995, 3.63, 14.509], [-2.58, 3.371, 14.639], [-12.839, 3.258, 14.721], [-9.526, 2.6, 14.845], [-19.755, 2.488, 15.079], [-5.912, 2.566, 14.928], [-16.13, 2.73, 14.847], [-16.467, 8.456, 16.795], [-16.514, 5.725, 16.607], [-18.782, 4.306, 16.898], [-18.766, 7.026, 16.679], [-21.055, 5.503, 16.819], [-23.312, 3.938, 16.603], [-20.991, 8.246, 16.736], [-23.333, 6.691, 16.801], [-25.615, 5.188, 16.849], [-27.876, 3.694, 16.951], [-25.621, 7.927, 16.742], [-27.857, 6.416, 16.842], [-30.092, 5.036, 16.595], [-32.533, 3.352, 16.661], [-30.149, 7.698, 16.785], [-32.453, 6.07, 16.802], [-14.18, 4.606, 16.878], [-14.166, 7.29, 16.827], [-14.941, 8.66, 19.001], [-14.942, 5.942, 18.962], [-17.21, 4.424, 18.955], [-17.224, 7.129, 18.919], [-19.495, 5.68, 19.001], [-21.767, 4.131, 18.944], [-19.493, 8.375, 19.012], [-21.789, 6.882, 18.981], [-24.046, 5.324, 18.941], [-26.318, 3.83, 19.026], [-24.058, 8.075, 18.932], [-26.332, 6.583, 18.999], [-28.617, 5.044, 19.001], [-30.912, 3.533, 18.918], [-28.656, 7.742, 19.01], [-30.902, 6.248, 18.916], [-33.168, 4.744, 19.0], [-33.186, 7.464, 18.974], [-13.387, 3.359, 21.122], [-13.387, 6.096, 21.122], [-15.669, 4.575, 21.122], [-15.669, 7.312, 21.122], [-17.951, 5.792, 21.122], [-20.233, 4.271, 21.122], [-17.951, 8.529, 21.122], [-20.233, 7.008, 21.122], [-22.515, 5.488, 21.122], [-24.797, 3.967, 21.122], [-22.515, 8.225, 21.122], [-24.797, 6.704, 21.122], [-27.079, 5.184, 21.122], [-29.361, 3.663, 21.122], [-27.079, 7.921, 21.122], [-29.361, 6.4, 21.122], [-31.643, 4.88, 21.122], [-31.643, 7.617, 21.122], [-16.43, 8.63, 23.309], [-16.43, 5.893, 23.309], [-18.712, 4.373, 23.309], [-18.712, 7.11, 23.309], [-20.994, 5.589, 23.309], [-23.276, 4.068, 23.309], [-20.994, 8.326, 23.309], [-23.276, 6.806, 23.309], [-25.558, 5.285, 23.309], [-27.84, 3.764, 23.309], [-25.558, 8.022, 23.309], [-27.84, 6.502, 23.309], [-30.122, 4.981, 23.309], [-32.404, 3.46, 23.309], [-30.122, 7.718, 23.309], [-32.404, 6.197, 23.309], [-14.147, 4.677, 23.309], [-14.147, 7.414, 23.309]]}, "run_times": ["search of a film's placings with PET-MAD (168 atoms): 153 s on 16 vCPUs (AMD EPYC).", "r²SCAN+rVV10 relaxation of a slab, 5 runs (72 to 168 atoms): 52 to 1,544 s each on 16 vCPUs (AMD EPYC).", "r²SCAN+rVV10 levels of a slab (168 atoms): 462 s on 16 vCPUs (Intel Xeon)."]}